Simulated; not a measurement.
{"formula": "Ca3Al2O6", "space_group": "I4/mmm", "property": "point defect", "of": {"defect": "Fe on Al's site"}, "method": {"name": "HSE06 supercell at one k-point, with the atoms held where r²SCAN left them after a search in PBEsol, and corrected for its size", "program": "VASP 6.6.1, with our DFT code for the band gap and the permittivities, and pydefect 0.10.1 for the correction", "known_error": "Twelve levels of V to Ni in five semiconductors, none an oxide or halide, lay 0.2 eV too near the valence band on average and up to 0.75."}, "notes": ["Charges from +1 to −3 were calculated, in a supercell of 99 atoms whose images lie 11.0 Å apart. There, at one mean-value k-point, away from Γ, VASP relaxed 27 defect structures with PBEsol, and then, with r²SCAN, the best at each charge that the defect held. A relaxation stops, often at its first step in the second functional, once it is predicted to gain under 4 meV more in the first or 8 meV in the second, and that gain is counted. One that runs out of steps may have up to 50 meV left. The size correction (after Kumagai and Oba) uses a static permittivity of 12.1 to 17.3 by axis.", "VASP then ran HSE06 on five of the defect's structures and on the perfect cell, with the atoms held. Those are the states that were stable in r²SCAN or might become so, with any other spin that lay lowest in PBEsol but that neither of the two could hold, and the hybrid hasn't tested any other charge. The valence-band top is the perfect cell's highest level, moved by r²SCAN's step from its k-point to the true top, and the gap of 4.2 eV is HSE06's by our DFT code.", "Only the nearest neighbours are listed, so longer bonds may be left out.", "The remaining notes are on the crystal's structure and ground state.", "The gap in r²SCAN is typically 20 to 30% too narrow, by our tests."], "caution": "Some of these results are doubtful; see the notes after them.", "structure": {"cell": {"a": 3.655, "c": 18.892}, "sites": [["Ca", "2a", 0, 0, 0], ["Ca", "4e", 0, 0, 0.1829], ["Al", "4e", 0, 0, 0.3975], ["O", "4e", 0, 0, 0.3031], ["O", "8g", 0, 0.5, 0.0832]], "relaxed_in": "r²SCAN", "starting_structure": "a calculated one from the Open Quantum Materials Database"}, "values": {"host_band_gap_eV": 4.21, "stable_charges": [1, 0, -1, -2], "transition_levels": [{"charges": "+1/0", "above_valence_band_eV": 0.26, "below_conduction_band_eV": 3.94}, {"charges": "0/-1", "above_valence_band_eV": 2.71, "below_conduction_band_eV": 1.5}, {"charges": "-1/-2", "above_valence_band_eV": 3.77, "below_conduction_band_eV": 0.44}]}, "ground_state": {"method": "r²SCAN", "program": "our DFT code", "energy_above_hull_meV_per_atom": 42, "magnetic_order": "none"}, "notes_on_the_results": {"notes": ["As the Fermi level rises through the gap, the defect's charge goes from +1 to 0, then −1, then −2. (+1/0) lies 0.26 eV above the valence-band top and 3.94 eV below the conduction-band bottom. (0/−1) lies 2.71 eV above the valence-band top and 1.50 eV below the conduction-band bottom. (−1/−2) lies 3.77 eV above the valence-band top and 0.44 eV below the conduction-band bottom.", "Counting from the valence-band top, the study from r²SCAN's energies, in the same gap, has (+1/0) at 0.99 eV; (0/−1) at 2.79 eV; (−1/−2) at 3.79 eV.", "At a charge of −1, with four unpaired electrons and 91% of the atoms' spin on one Fe, it has 5 O at 1.94 to 2.12 Å, where Al had 5 O at 1.78 to 1.86 Å, and lies 0.3 Å off the site. At a charge of −2, with three unpaired electrons and 89% of the atoms' spin on one Fe, it has 5 O at 1.99 to 2.25 Å, where Al had 5 O at 1.78 to 1.86 Å, and lies 0.4 Å off the site. At a charge of 0, with five unpaired electrons and 85% of the atoms' spin on one Fe, it has 5 O at 1.86 to 1.95 Å, where Al had 5 O at 1.78 to 1.86 Å. At a charge of +1, with four unpaired electrons and 85% of the atoms' spin on one Fe, it has 5 O at 1.83 to 1.88 Å, where Al had 5 O at 1.78 to 1.86 Å.", "At a charge of +1 and 0 at least one starting structure didn't settle, or rearranged the whole cell, and is left out. Where Fe has a partly filled d or f shell, its levels are less sure, since its structures and spins come from semilocal functionals, and a hybrid too can misplace such a shell.", "HSE06 often makes so wide a gap too narrow, by a few tenths of an eV or, in the widest, by over 2 eV, so levels may lie further from one edge or both than is given, and one just inside the true gap may be missed."]}, "run_times": {"this_property": ["Our DFT code, r²SCAN single point (11 atoms, 100 k-points): 6 s on 4 vCPUs (Intel Xeon Platinum 8488C).", "Our DFT code, HSE06 single point with band energies (11 atoms, 49 k-points, bands at 1 k-point): 10 s on 16 vCPUs (AMD EPYC).", "Our DFT code, r²SCAN single point with band energies (11 atoms, 144 k-points, bands at 4 k-points): 5 s on 4 vCPUs (Intel Xeon 6975P-C).", "Our DFT code, r²SCAN DFPT Γ-point phonons, permittivity and Born charges with their ground state (11 atoms, 100 k-points, further k-points of its own for the field's response): 15 s on 16 vCPUs (AMD EPYC).", "pydefect, finite-size charge corrections, 32 runs: 2 to 4 s each on 4 vCPUs, summing to 77 s.", "Its runs, timed or not, include those on the perfect crystal, and the semilocal search for the defect's structures."]}}